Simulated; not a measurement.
{"formula": "BiAlRuO6", "space_group": "P4_2nm", "property": "altermagnetism and spin splitting", "method": {"name": "r²SCAN", "program": "dft", "known_error": "Its classing of a given order agreed with a second analysis for all 137 antiferromagnets in our tests, so it is as sure as the calculated order and structure."}, "notes": ["The values leave out spin–orbit coupling.", "The remaining notes are on the crystal's structure and ground state.", "The magnetic orders were compared without spin–orbit coupling, which is strong on Ru, and can change which is lowest.", "r²SCAN can choose the wrong magnetic order, or give one to a crystal that really has none."], "caution": "The crystal's structure or ground state is in some doubt; see the notes after the results.", "structure": {"cell": {"a": 4.628, "c": 9.343}, "sites": [["Bi", "2a", 0, 0, 0], ["Al", "2a", 0, 0, 0.3321], ["Ru", "2a", 0, 0, 0.6661], ["O", "4c", 0.177, 0.177, 0.4933], ["O", "4c", 0.1995, 0.1995, 0.1801], ["O", "4c", 0.2031, 0.2031, 0.82]], "relaxed_in": "r²SCAN", "starting_structure": "a calculated one from the Alexandria database"}, "values": {"is_altermagnet": false, "largest_spin_moment_within_a_sphere_μB": 1.15, "best_other_order_less_best_altermagnet_meV_per_magnetic_atom": -18}, "ground_state": {"method": "r²SCAN", "program": "dft", "energy_above_hull_meV_per_atom": 53, "magnetic_order": "antiferromagnetic"}, "notes_on_the_results": {"notes": ["In the calculated order, spins are opposed in all of the Ru–Ru pairs at 4.63 Å and in half at 5.70 Å. The real crystal's pattern can be another.", "It isn't an altermagnet, since a translation takes one spin's atoms to the other's, which makes the two spins' bands the same at every k-point. Of the orders that were searched, the best altermagnet lies 18 meV per Ru higher. That compares the best order of each sort on the structure and k-points of the search's rougher runs, and so leaves out what each gains by relaxing.", "The remaining notes are on the crystal's structure and ground state.", "The ground state's band edges weren't searched for again with spin–orbit coupling, so its gap with that may be too wide.", "Without a U, the gap in r²SCAN of a compound with moments on an open d shell can be several times too narrow."]}}